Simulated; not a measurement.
{"formula": "YSc2N3", "space_group": "P-3m1", "property": "point defect", "of": {"defect": "interstitial H"}, "method": {"name": "r²SCAN supercell at one k-point, searched from several starting structures in PBEsol, corrected for its size, and set against HSE06's band edges", "program": "VASP 6.6.1, with our DFT code for the band edges and the permittivity, and pydefect 0.10.1 for the correction", "known_error": "Hydrogen's levels were 0.07 eV from measured ones on average in eight semiconductors; formation energies were 0.5 eV off for Schottky and Frenkel pairs, nearly all in halides, and a like calculation of neutral oxygen vacancies was 0.8 eV off."}, "notes": ["Charges from +1 to −1 were calculated, in a supercell of 54 atoms whose images lie 9.8 Å apart. There, at one mean-value k-point, away from Γ, VASP relaxed twelve defect structures with PBEsol, and then, with r²SCAN, the best at each charge that the defect held. A relaxation stops, often at its first step in the second functional, once it is predicted to gain under 4 meV more in the first or 8 meV in the second, and that gain is counted. One that runs out of steps may have up to 50 meV left. The size correction (after Kumagai and Oba) uses a static permittivity of 59.", "H₂ is taken as no richer than at 1000 K and 1 bar, and all else is at 0 K.", "Only its likeliest places were calculated, so a lower one may have been missed. Only the nearest neighbours are listed, so longer bonds may be left out."], "caution": "Some of these results are doubtful; see the notes after them.", "structure": {"cell": {"a": 3.278, "c": 8.029}, "sites": [["Y", "1a", 0, 0, 0], ["Sc", "2d", "1/3", "2/3", 0.3404], ["N", "1b", 0, 0, 0.5], ["N", "2d", "1/3", "2/3", 0.8198]], "relaxed_in": "r²SCAN", "starting_structure": "a calculated one from the Open Quantum Materials Database"}, "values": {"host_band_gap_eV": 0.91, "stable_charges": [1, 0], "transition_levels": [{"charges": "+1/0", "above_valence_band_eV": 0.91, "below_conduction_band_eV": 0.0, "kind": "shallow donor"}], "formation_energy_with_fermi_level_at_valence_band_top_eV": {"+1": 0.46, "0": 1.37}, "formation_energy_with_fermi_level_in_mid_gap_eV": 0.91, "growth_for_these_energies": {"favours_the_defect": "most", "chemical_potentials_from_elements_at_0_K_eV": {"H": -0.71}, "in_equilibrium_with": ["H₂ gas at 1000 K and 1 bar"]}}, "ground_state": {"method": "r²SCAN", "program": "our DFT code", "energy_above_hull_meV_per_atom": 54, "magnetic_order": "none"}, "notes_on_the_results": {"notes": ["Aligned by the mean electrostatic potential, HSE06's valence-band top lies 0.42 eV below r²SCAN's, and its conduction-band bottom 0.13 eV above r²SCAN's, whose gap is 0.36 eV with the supercell's settings. Unless it is said below, a deep level stays put while those edges move, so its depth changes by that edge's shift.", "The level (+1/0) is shallow: no deeper state of its electron was found by a search that began in PBEsol, and a hydrogen-like model with a calculated band mass of 0.24 free-electron masses binds it by under 0.01 eV.", "At a charge of +1, it has 1 N at 1.02 Å.", "With the Fermi level at the valence-band top, the formation energy is 3.63 eV at a charge of −1. By these runs that charge is never stable, and in a larger cell the defect may not keep it.", "The remaining notes are on the crystal's structure and ground state.", "In r²SCAN, a gap as narrow as this crystal's is often half the real one, or less."]}, "run_times": {"this_property": ["Our DFT code, r²SCAN single point (6 atoms, 144 k-points): 7 s on 4 vCPUs (Intel Xeon Platinum 8488C).", "Our DFT code, HSE06 single point with band energies (6 atoms, 243 k-points, bands at 1 k-point): 19 s on 16 vCPUs (AMD EPYC).", "Our DFT code, r²SCAN single point with band energies (6 atoms, 243 k-points, bands at 4 k-points): 4 s on 4 vCPUs (Intel Xeon 6975P-C).", "Our DFT code, r²SCAN DFPT Γ-point phonons, permittivity and Born charges with their ground state (6 atoms, 400 k-points, 1,176-point k-mesh for the density and further k-points of its own for the field's response): 26 s on 16 vCPUs (AMD EPYC).", "pydefect, finite-size charge corrections, 12 runs: 2 to 3 s each on 4 vCPUs (Intel Xeon), summing to 26 s.", "Its runs, timed or not, include those on the perfect crystal, and any on an element, but not those behind its hull of competing phases."]}}